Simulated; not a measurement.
{"molecule": "InMe(SiH3)", "what": "The cross section and rate for the ionisation of methyl(silyl)indium by electrons, with its polarisability, in the gas", "formula": "CH6InSi", "ligands": {"Me": "methyl", "SiH3": "silyl"}, "about": "Each species is calculated as one molecule in vacuum, in its lowest form found. Molecules are chosen to fill series, and some have never been made.", "series": ["The ions of MMe(SiH3), in the gas", "The ions of InMeX, in the gas", "The ions of InMeₙ(SiH3), in the gas", "The ions of InMe₂₋ₙ(SiH3)ₙ, in the gas"], "method": {"structure": "The lowest form found of the neutral, a doublet, from starts that the learned potential OrbMol-v2 proposed. It was relaxed in ωB97X-D3(BJ), in PySCF.", "cross_section": "The binary-encounter-Bethe (BEB) model of Kim and Rudd (Phys. Rev. A 50, 3954), a formula with no fitted constant, on the binding and kinetic energies of Hartree–Fock orbitals from PySCF 2.15.1. Those are in def2-TZVP. The level with the largest share (98%) of the orbital that ωB97X-D3(BJ)'s ion lacks is moved to ωB97M-V's vertical ionisation energy, as is any that lies above that, and the others keep Hartree–Fock's energies, which are often too deep. The rates depend strongly on those levels, so they're rougher than the peak. It's the total over all the ions that a collision gives, but leaves out excitation followed by autoionisation. Orbitals of like energies are listed together. Atoms beyond Ne have that basis uncontracted, and SBKJC core potentials, after Huo and Kim (Chem. Phys. Lett. 319, 576). Ionisation from those cores is left out.", "on_G₀W₀'s_levels": "The same sum, on ωB97X-D3(BJ)'s orbitals in that basis, with their binding energies from PySCF's G₀W₀ (density-fitted, by analytic continuation), and with no level moved. Each estimates a band of the photoelectron spectrum, without spin–orbit coupling, though beyond about 20 eV a real band often breaks up into satellites. Levels that DFT puts deeper than 40 eV only keep DFT's energies, and are marked so. A level's make-up is Löwdin's, in the free atoms' orbitals. Each spin has levels of its own, which only roughly stand for the ion's multiplets.", "dipole_and_polarisability": "ωB97M-V without its VV10 term, in PySCF, with all electrons in x2c-TZVPPall and diffuse functions. The polarisability is the electronic part alone, from the dipole in small static fields."}, "checks_against_measurements": ["On 13 measured peak cross sections of main-group molecules (etchants, CO2 and halides of Si, Ga, Ge and Sn), BEB on Hartree–Fock's levels is off by a mean of 1.54 Å² (20.6%), and it misses the limits that were set beforehand (20% in values, 50% in their differences, and 85% of those with the right sign). Its mean signed error is -9.8%, and its largest is 3.71 Å². Its differences between related molecules are 38% off, and 10 of the 11 that are clearly not zero have the right sign. On those 13, BEB on G₀W₀'s levels is off by 22.7%, and misses the limits too. On 7 more (alcohols, oxides of nitrogen and C2H2), which are too few to judge, the two are off by 12.5% and 20.6%, or 16.1% and 19.5% with a rough value for SiMe4.", "The rates, and the cross sections away from the peak, aren't checked.", "On 240 measured photoelectron bands up to 20 eV, of 50 small closed-shell molecules with no metal (matched in order), G₀W₀ is off by a mean of 0.24 eV (1.6%) and at most 1.0 eV, which passes the limit of 3% that was set beforehand. On 58 measured first bands of closed shells, many with heavy atoms, G₀W₀ is off by a mean of 0.15 eV (1.3%) and at most 0.5 eV, which passes the limit of 3% that was set beforehand. Radicals' aren't checked.", "On 16 measured polarisabilities (of hydrides, halides, three metallocenes and OsO4), ωB97M-V is off by a mean of 0.31 Å³ (3.6%), which passes the limit of 6% that was set beforehand, as do its trends. It had no case like this one, so this counts as unchecked."], "vertical_ionisation_energy_eV": {"ωB97M-V": 6.8, "PBE0-D3(BJ)": 6.82, "r²SCAN-D4": 6.88, "B2GP-PLYP-D3(BJ)": 6.77, "CCSD(T)": 6.8}, "Hartree–Fock_orbitals_[binding_eV,kinetic_eV,electrons]": [[7.1, 16.7, 1, "moved to the ionisation energy"], [9.1, 22.3, 1], [9.8, 23.7, 1], [12.5, 20.6, 1], [12.9, 14.4, 4], [13.5, 19.4, 1], [14.8, 25.7, 4], [19.2, 9.4, 2], [24.6, 40.3, 2], [27.7, 120.6, 10], [97.2, 89.6, 6], [144.4, 59.7, 2], [304.9, 435.9, 2]], "BEB_cross_section_Å²": {"8 eV": 0.296, "10 eV": 0.876, "12 eV": 1.62, "15 eV": 3.14, "20 eV": 5.97, "30 eV": 9.45, "50 eV": 11.9, "70 eV": 12.1, "100 eV": 11.4, "200 eV": 8.82, "500 eV": 5.16, "1000 eV": 3.14}, "its_peak": {"eV": 64, "Å²": 12.1}, "BEB_rate_coefficient_for_Maxwellian_electrons_m³_per_s": {"kT = 2 eV": {"value": 1e-15, "with_the_methods'_highest_and_lowest_ionisation_energies": [1e-15, 1.1e-15]}, "kT = 3 eV": {"value": 5.3e-15, "with_the_methods'_highest_and_lowest_ionisation_energies": [5.2e-15, 5.4e-15]}, "kT = 5 eV": {"value": 2.5e-14, "with_the_methods'_highest_and_lowest_ionisation_energies": [2.4e-14, 2.5e-14]}, "kT = 10 eV": {"value": 1e-13, "with_the_methods'_highest_and_lowest_ionisation_energies": [1e-13, 1e-13]}}, "on_G₀W₀'s_levels": {"G₀W₀_levels_[binding_eV,kinetic_eV,electrons,make-up]": [[6.9, 18.5, 1, "46% In 5p, 20% In 5s"], [8.9, 23.6, 1, "36% C 2p, 30% Si 3p"], [9.4, 24.7, 1, "39% C 2p, 29% Si 3p"], [12.2, 20.9, 1, "44% In 5s, 30% C 2p"], [12.3, 14.4, 4, "57% H 1s, 39% Si 3p"], [12.8, 20.2, 1, "48% In 5s, 26% C 2p"], [13.9, 26.2, 4, "58% C 2p, 38% H 1s"], [17.5, 9.8, 2, "50% Si 3s, 39% H 1s"], [21.6, 44.9, 2, "44% C 2s, 36% H 1s"], [24.1, 119.0, 9, "98% In 4d"], [24.4, 111.6, 1, "91% In 4d"], [84.9, 89.9, 6, "100% In 4p", "DFT's"], [128.1, 60.5, 2, "99% In 4s", "DFT's"], [279.0, 435.5, 2, "99% C 1s", "DFT's"]], "BEB_cross_section_Å²": {"8 eV": 0.235, "10 eV": 0.833, "12 eV": 1.57, "15 eV": 3.46, "20 eV": 6.53, "30 eV": 10.4, "50 eV": 13.0, "70 eV": 13.1, "100 eV": 12.4, "200 eV": 9.57, "500 eV": 5.59, "1000 eV": 3.4}, "its_peak": {"eV": 62, "Å²": 13.2}, "BEB_rate_coefficient_for_Maxwellian_electrons_m³_per_s": {"kT = 2 eV": 1e-15, "kT = 3 eV": 5.5e-15, "kT = 5 eV": 2.7e-14, "kT = 10 eV": 1.1e-13}, "agreement": "Its first level, at 6.94 eV, is 2% above ωB97M-V's vertical ionisation energy. Its peak is 9% above that on Hartree–Fock's levels, and its rate at kT = 3 eV is 3% above theirs."}, "in_ωB97M-V": {"dipole_moment_D": 0.93, "mean_polarisability_Å³": 14.7}, "atoms_in_ωB97X-D3(BJ)_Å": "In 0.000 0.000 0.000; C 1.102 0.249 -1.858; H 2.021 0.804 -1.655; H 1.377 -0.736 -2.244; H 0.523 0.780 -2.612; Si 0.997 -1.229 2.042; H 1.027 -0.299 3.203; H 2.374 -1.771 1.866; H 0.111 -2.367 2.409", "run_times": ["ωB97X-D3(BJ) relaxations of a neutral species, with its vibrations, and its single points in four functionals and with spin–orbit coupling, and its ions at that structure, its Hartree–Fock orbitals and its dipole in small fields, in PySCF (9 atoms): 424 s on 4 vCPUs (AMD EPYC).", "ωB97X-D3(BJ) single points of a neutral and its cation, with the neutral's Hartree–Fock orbitals and G0W0 levels, in PySCF (9 atoms): 50 s on 4 vCPUs (Intel Xeon)."]}